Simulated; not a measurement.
{"series": "Reduction of M(VI) with only water's ligands, at a net charge of +1, to M(V), with a proton for each electron", "what_changes": "the element M", "about": "These values are gathered from the members' own records, and the series may have further members that aren't given here. A pair of members is compared in the methods that have both. The methods disagree on it if two put it in opposite orders, each by more than any stated margin, and it's otherwise too close to tell if one is within that margin. Signs are counted likewise. A percentage is null where the mean size is within the margin. Agreement between methods doesn't show that they're right.", "quantities": [{"quantity": "standard potential against the hydrogen electrode, in V, with 12 outer waters", "methods_and_checks": ["Single points in def2-TZVPD and SMD water, with any CCSD(T) in a local approximation (DLPNO) and near its basis limit, on B3LYP-D4's structures and vibrations of the lowest forms that a learned potential proposed, at 25 °C. Any CCSD(T) has ωB97M-V's outer waters. All methods share their arrangements, which scatter by about 6 kJ/mol a solute, so small differences between members may be chance. Against 76 potentials that were measured, or follow from measured constants, ωB97M-V's values with 12 outer waters were 0.20 V off on average (34% of their mean size), with a mean error of +0.12. The other methods' average misses were: PBE0-D3(BJ) 0.19, r²SCAN-D4 0.31, CCSD(T) 0.08 (on 12). Between like-charged cases that differ only in the ion or the ligand, the 104 changes were off by 35% of their measured mean size, and 96% of the 83 of 0.2 V or more had the right sign. Within one oxidation state, the 46 changes were off by 14% of their measured mean size, and 100% of the 35 of 0.2 V or more had the right sign. The check of ωB97M-V, whose marks were 0.3 V, 50% and 85%, was passed."], "members": [{"member": "Mo", "note": "[MoO₂(OH)(H₂O)₃]⁺ + H⁺ + e⁻ ⇌ [MoO(OH)₂(H₂O)₃]⁺.", "ωB97M-V": 0.33, "PBE0-D3(BJ)": 0.2, "r²SCAN-D4": -0.16}, {"member": "W", "note": "[WO₂(OH)(H₂O)₃]⁺ + H⁺ + e⁻ ⇌ [WO(OH)₂(H₂O)₃]⁺.", "ωB97M-V": -0.3, "PBE0-D3(BJ)": -0.43, "r²SCAN-D4": -0.73}], "agreement": {"margin": 0.05, "all methods": {"on_each_member's_sign": {"agree": 1, "disagree": 1}, "on_each_pair's_order": {"agree": 1, "disagree": 0}}, "PBE0-D3(BJ) against ωB97M-V": {"on_each_member's_sign": {"agree": 2, "disagree": 0}, "on_each_pair's_order": {"agree": 1, "disagree": 0}, "mean_difference": -0.13, "mean_absolute_difference_as_percent_of_the_mean_size": 41.3, "mean_absolute_difference_in_changes_between_members_as_percent_of_their_mean_size": 0.0}, "r²SCAN-D4 against ωB97M-V": {"on_each_member's_sign": {"agree": 1, "disagree": 1}, "on_each_pair's_order": {"agree": 1, "disagree": 0}, "mean_difference": -0.46, "mean_absolute_difference_as_percent_of_the_mean_size": 146.0, "mean_absolute_difference_in_changes_between_members_as_percent_of_their_mean_size": 9.5}}}, {"quantity": "standard potential against the hydrogen electrode, in V, with no outer waters", "methods_and_checks": ["Single points in def2-TZVPD and SMD water, with any CCSD(T) in a local approximation (DLPNO) and near its basis limit, on B3LYP-D4's structures and vibrations of the lowest forms that a learned potential proposed, at 25 °C. Each species' form was chosen by ωB97M-V, allowing for outer waters, and so needn't be its lowest without them, or in another method. Against 76 potentials that were measured, or follow from measured constants, ωB97M-V's values with no outer waters were 0.47 V off on average (83% of their mean size), with a mean error of +0.43. The other methods' average misses were: PBE0-D3(BJ) 0.36, r²SCAN-D4 0.27, LC-ωPBE-D3(BJ) 0.44, CCSD(T) 0.29 (on 12). Between like-charged cases that differ only in the ion or the ligand, the 104 changes were off by 29% of their measured mean size, and 99% of the 83 of 0.2 V or more had the right sign. Within one oxidation state, the 46 changes were off by 18% of their measured mean size, and 100% of the 35 of 0.2 V or more had the right sign. The check of ωB97M-V, whose marks were 0.3 V, 50% and 85%, was missed."], "members": [{"member": "Mo", "note": "[MoO₂(OH)(H₂O)₃]⁺ + H⁺ + e⁻ ⇌ [MoO(OH)₂(H₂O)₃]⁺.", "ωB97M-V": 0.38, "PBE0-D3(BJ)": 0.27, "r²SCAN-D4": -0.08, "LC-ωPBE-D3(BJ)": 0.47}, {"member": "W", "note": "[WO₂(OH)(H₂O)₃]⁺ + H⁺ + e⁻ ⇌ [WO(OH)₂(H₂O)₃]⁺.", "ωB97M-V": -0.21, "PBE0-D3(BJ)": -0.3, "r²SCAN-D4": -0.58, "LC-ωPBE-D3(BJ)": -0.13}], "agreement": {"margin": 0.05, "all methods": {"on_each_member's_sign": {"agree": 1, "disagree": 1}, "on_each_pair's_order": {"agree": 1, "disagree": 0}}, "PBE0-D3(BJ) against ωB97M-V": {"on_each_member's_sign": {"agree": 2, "disagree": 0}, "on_each_pair's_order": {"agree": 1, "disagree": 0}, "mean_difference": -0.1, "mean_absolute_difference_as_percent_of_the_mean_size": 33.9, "mean_absolute_difference_in_changes_between_members_as_percent_of_their_mean_size": 3.4}, "r²SCAN-D4 against ωB97M-V": {"on_each_member's_sign": {"agree": 1, "disagree": 1}, "on_each_pair's_order": {"agree": 1, "disagree": 0}, "mean_difference": -0.415, "mean_absolute_difference_as_percent_of_the_mean_size": 140.7, "mean_absolute_difference_in_changes_between_members_as_percent_of_their_mean_size": 15.3}, "LC-ωPBE-D3(BJ) against ωB97M-V": {"on_each_member's_sign": {"agree": 2, "disagree": 0}, "on_each_pair's_order": {"agree": 1, "disagree": 0}, "mean_difference": 0.085, "mean_absolute_difference_as_percent_of_the_mean_size": 28.8, "mean_absolute_difference_in_changes_between_members_as_percent_of_their_mean_size": 1.7}}}]}